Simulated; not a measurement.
{"formula": "Ni2NbGa", "space_group": "Fm-3m", "property": "relaxed structure and ground state", "method": {"name": "r²SCAN", "program": "VASP 6.6.1", "in_general": "The crystal is relaxed with density functional theory in VASP, a plane-wave PAW code, using r²SCAN, a meta-GGA functional, with spin. DFT starts from a learned potential's guess (PET-MAD or PET-OMat) where that lies near the starting structure, and from the starting structure too where the guess goes far. A few collinear magnetic orders are tried wherever a moment survives, and the relaxation keeps the starting symmetry unless such an order lowers it. All this is at 0 K, for perfectly ordered crystals, without zero-point energy, spin–orbit coupling, a Hubbard U or long-range dispersion forces. VASP gives the energies, forces and stresses, and our own optimiser moves the atoms and the cell, with the stress corrected for the finite cutoff."}, "values": {"volume_Å3_per_atom": 13.05, "density_g_per_cm3": 8.9, "formation_energy_eV_per_atom": -0.357, "cohesive_energy_eV_per_atom": 4.98, "band_gap_eV": 0.0, "magnetic_order": "none"}, "structure": {"cell": {"a": 5.933}, "sites": [["Ni", "8c", 0.25, 0.25, 0.25], ["Nb", "4a", 0, 0, 0], ["Ga", "4b", 0.5, 0.5, 0.5]], "relaxed_in": "r²SCAN", "starting_structure": "a calculated one from the Materials Project", "before_relaxation": {"space_group": "Fm-3m", "cell": {"a": 5.947}, "sites": [["Ni", "8c", 0.25, 0.25, 0.25], ["Nb", "4a", 0, 0, 0], ["Ga", "4b", 0.5, 0.5, 0.5]]}}, "notes_on_the_results": {"notes": ["Relaxed Ni₂NbGa: space group Fm-3m, 4 atoms in the primitive cell, 13.05 Å³ per atom, 8.90 g/cm³", "Neighbours: Ni has 4 Ga at 2.57 Å, 4 Nb at 2.57 Å and 6 Ni at 2.97 Å. Nb has 8 Ni at 2.57 Å and 6 Ga at 2.97 Å. Ga has 8 Ni at 2.57 Å and 6 Nb at 2.97 Å.", "Formation energy: −0.357 eV per atom, from ferromagnetic fcc Ni (space group Fm-3m), bcc Nb (space group Im-3m) and α-Ga (space group Cmce).", "Cohesive energy: 4.98 eV per atom, from free atoms. The elements' own are Ni 4.63, Nb 6.40, Ga 2.84. These all leave out spin–orbit coupling, which usually lowers a free atom's energy more than a bound one's, and so would probably lower the crystal's cohesive energy by up to about 0.08 eV per atom.", "Magnetism: no moments. No lower state came from starting with parallel or opposed spins.", "Band gap (r²SCAN): none, so it is a metal. The density of states at the Fermi level, averaged over about 0.1 eV, is 0.52 per eV per atom."]}, "run_times": {"this_calculation": ["VASP, r²SCAN single point, 11 runs (light settings): from 49 s (4 atoms, 8×8×8 k-mesh) to 7.2 min (8 atoms, 256 k-points, spin-polarised) on 4 vCPUs, summing to 33 min.", "The learned potential PET-OMat, finite-difference Hessian to precondition DFT's relaxation, 2 runs (4 atoms): 8 s each on 4 vCPUs (Intel Xeon).", "VASP, r²SCAN relaxation (4 atoms, 7×7×7 k-mesh, 2 steps): 99 s on 4 vCPUs (Intel Xeon).", "VASP, r²SCAN relaxation (4 atoms, 13×13×13 k-mesh, 1 step): 82 s on 16 vCPUs (AMD EPYC).", "VASP, r²SCAN single point with band energies (4 atoms, 1,024 k-points, bands at 83 k-points): 5.3 min on 4 vCPUs (AMD EPYC).", "Together these used 3.0 vCPU-hours."]}}